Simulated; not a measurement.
{"formula": "CsLuUS5", "space_group": "Cmcm", "property": "band gap", "method": {"name": "HSE06, without phonons or spin–orbit coupling", "program": "dft", "known_error": "We have no test on such magnets, and in our tests on four magnetic dioxides of actinides HSE06 missed the measured gap by 0.3 eV on average."}, "notes": ["Whether the gap is direct is judged in the zone of the magnetic cell, which is twice as large as the crystal's primitive cell and folds its bands.", "Spin–orbit coupling, which is left out, splits a partly filled f shell, and may change this gap markedly.", "The remaining notes are on the crystal's structure and ground state.", "A partly filled 5f shell has several states in r²SCAN, and a calculation can end in one that is up to 0.1 eV per atom above the lowest, with another gap and another ranking of the magnetic orders.", "The ground state's moments on uranium are the spins alone, without the orbital moments that spin–orbit coupling brings. The real moments on uranium, and their order, may be quite different, or they may vanish.", "r²SCAN puts the filled 5f levels of uranium too high and the empty ones too low, so the real gap may be much wider than r²SCAN's.", "r²SCAN+rVV10 can choose the wrong magnetic order, or give one to a crystal that really has none."], "caution": "The crystal's structure or ground state is in some doubt; see the notes after the results.", "values": {"band_gap_eV": 2.48, "gap_type": "indirect", "least_direct_gap_eV": 2.54, "band_gap_with_spin_orbit_eV": null}, "structure": {"cell": {"a": 3.942, "b": 20.894, "c": 10.369}, "sites": [["Cs", "4c", 0, 0.1615, 0.25], ["Lu", "4a", 0, 0, 0], ["U", "4c", 0, 0.3816, 0.25], ["S", "4c", 0, 0.9755, 0.25], ["S", "8f", 0, 0.2003, 0.6494], ["S", "8f", 0, 0.4137, 0.5118]], "relaxed_in": "r²SCAN+rVV10", "starting_structure": "a calculated one, made by putting other elements into a structure from the Materials Project or the Crystallography Open Database and relaxing it with the learned potential PET-OMat"}, "ground_state": {"method": "r²SCAN+rVV10", "program": "dft", "energy_above_hull_meV_per_atom": 0, "band_gap_eV": 0.56, "band_gap_with_spin_orbit_eV": 0.49, "magnetic_order": "antiferromagnetic"}, "notes_on_the_results": {"notes": ["HSE06 with spin–orbit coupling isn't set up here for magnets. The change that the coupling makes in r²SCAN+rVV10 would leave a gap of 2.41 eV, but what it does to this partly filled shell there needn't hold in HSE06.", "The remaining notes are on the crystal's structure and ground state.", "The ground state's band edges weren't searched for again with spin–orbit coupling, so its gap with that may be too wide."]}, "run_times": {"this_property": ["HSE06 single point with band energies, with its SCF unconverged, 2 runs (32 atoms, 12 k-points, bands at 3 k-points, spin-polarised): 7.5 to 11 min each on 32 vCPUs (Intel Xeon).", "PBEsol+U single point, 2 runs (32 atoms, 5 k-points, spin-polarised): 1.7 to 20 min each on 4 vCPUs (Intel Xeon).", "PBEsol+U search for the lowest filling of the orbitals (32 atoms, 5 k-points, spin-polarised, light settings): 15 min on 4 vCPUs (Intel Xeon).", "HSE06 single point with band energies (32 atoms, 12 k-points, bands at 3 k-points, spin-polarised): 20 min on 32 vCPUs (Intel Xeon).", "Together these used 23 vCPU-hours."]}}